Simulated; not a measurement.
{"formula": "Y2Se", "space_group": "P-3m1", "property": "magnetic moments under pressure", "method": {"name": "r²SCAN+rVV10, from cells of slightly less and more volume with the shape and atoms relaxed, at 0 K", "program": "dft", "known_error": "In our tests of r²SCAN on three strongly magnetic metals, the net moment's fall with pressure was within 12% of the measured one in two of them, but three times too small in YFe₂, and in 29 crystals whose d ln m/d ln V was 1 or more, another meta-GGA found no magnetic order in half, and typically differed by a factor of two in the rest."}, "notes": ["The remaining notes are on the crystal's structure and ground state.", "r²SCAN+rVV10 can give a metal moments that are too large, or that the real one lacks, and can choose the wrong order."], "values": {"log_moment_slope_with_log_volume": -0.18, "hydrostatic_bulk_modulus_GPa": 62.1}, "structure": {"cell": {"a": 3.847, "c": 6.484}, "sites": [["Y", "2d", "1/3", "2/3", 0.2816], ["Se", "1a", 0, 0, 0]], "relaxed_in": "r²SCAN+rVV10", "starting_structure": "a calculated one from the Alexandria database"}, "ground_state": {"method": "r²SCAN+rVV10", "program": "dft", "energy_above_hull_meV_per_atom": 0, "magnetic_order": "antiferromagnetic"}, "notes_on_the_results": {"notes": ["With 2% less and more volume (steps of 0.02 in ln V), and the shape and atoms relaxed, in the same magnetic order, the pressure changes by +1.29 and −1.20 GPa, which is a bulk modulus of 62.1 GPa. Each 1% of volume changes a by 0.37% and c by 0.27%.", "The integral of the spin density's size, which is 0.48 μB per atom, changes by +0.31% when squeezed and by −0.39% when stretched, so d ln m/d ln V is −0.18."]}, "run_times": {"this_property": ["r²SCAN+rVV10 relaxation in a fixed cell, 5 runs (6 atoms, 676 k-points, spin-polarised): from 13 s (1 step) to 17 s (3 steps) on 16 vCPUs (AMD EPYC), summing to 80 s."]}}